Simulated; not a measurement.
{"formula": "Mn2VCl6", "space_group": "C2/m", "property": "orbital make-up of the electronic states", "method": {"name": "r²SCAN+U+rVV10 (U = 1.7 eV on Mn and 1 eV on V), with Löwdin's projections of the states", "program": "our DFT code", "known_error": "In our tests on eleven compounds of Cr to Ni, VASP's U, which acts on other orbitals than our DFT code's, gave the d states 1 to 9 points more of the valence edge, in one made the lowest empty state another band's, and moved the d states' centre up by up to 0.4 eV and the anion's p down by up to 0.6 in the five where those were compared, while another choice of orbitals often changes a share by 10 to 60% of itself."}, "notes": ["Our DFT code projects the states on free atoms' orbitals, made orthogonal by Löwdin's method, and our own script averages over energy, so counts and shares are approximate.", "A shell's centre is the mean energy of the middle 80% of its filled states, over all its element's atoms, and its marks are the means around their 10% and 90% points. Its count includes its share of the bonds, so a formally empty shell has one too.", "Energies are from the valence-band top, and states are counted down to −12 eV, or −17 for V 3d and Cl 3p. A shell may have gaps between its marks, so its centre is a mean and needn't be a level. Weight in a distant band can pull a mark far out, and the centre too.", "The U lowers the filled states of the shell that it acts on and raises the empty ones, so these figures depend on its size.", "The shares of the highest filled and the lowest empty state are means over any states that are degenerate with them. Those within 0.3 eV can differ, since a flatter band nearby can outweigh that state.", "The rest of the states lies in shells that aren't named, such as most elements' outer s, or in no orbital, as between the atoms. Most metals' empty p shells aren't projected on, so their neighbours' counts and shares take in part of that weight.", "The remaining notes are on the crystal's structure and ground state.", "In our tests on five chlorides and bromides, the gap in r²SCAN with a U was up to 1.5 eV too narrow.", "r²SCAN+U+rVV10 can choose the wrong magnetic order, or give one to a crystal that really has none."], "caution": "The crystal's structure or ground state is in some doubt; see the notes after the results.", "structure": {"cell": {"a": 15.672, "b": 3.668, "c": 7.181, "beta": 101.99}, "sites": [["Mn", "4i", 0.3345, 0, 0.67], ["V", "2a", 0, 0, 0], ["Cl", "4i", 0.1628, 0, 0.0848], ["Cl", "4i", 0.1684, 0, 0.5759], ["Cl", "4i", 0.4997, 0, 0.7624]], "relaxed_in": "r²SCAN+U+rVV10 (U = 1.7 eV on Mn and 1 eV on V)", "starting_structure": "a calculated one from the Alexandria database"}, "values": {"filled_shells": {"Mn 3d": {"electrons_per_atom": 5.2, "centre_eV": -3.98, "lower_mark_eV": -5.5, "upper_mark_eV": -1.8}, "V 3d": {"electrons_per_atom": 3.6, "centre_eV": -0.97, "lower_mark_eV": -4.5, "upper_mark_eV": -0.1}, "Cl 3p": {"electrons_per_atom": 5.6, "centre_eV": -3.88, "lower_mark_eV": -5.4, "upper_mark_eV": -2.3}}, "shares_within_0.3_eV_of_the_valence_band_top_percent": {"V 3d": 89, "Cl 3p": 10, "Mn 3d": 1, "the rest": 1}, "shares_within_0.3_eV_of_the_conduction_band_bottom_percent": {"Mn 3d": 84, "V 3d": 5, "Cl 3p": 2, "the rest": 9}, "shares_of_the_highest_filled_state_percent": {"V 3d": 86, "Cl 3p": 13, "the rest": 1}, "shares_of_the_lowest_empty_state_percent": {"Mn 3d": 87, "Cl 3p": 2, "the rest": 11}}, "ground_state": {"method": "r²SCAN+U+rVV10", "program": "our DFT code", "energy_above_hull_meV_per_atom": 0, "magnetic_order": "antiferromagnetic", "kind_of_order_is_decided_in_this_method": false}, "notes_on_the_results": {"notes": ["The remaining notes are on the crystal's structure and ground state.", "The magnetic order is undecided, since the lowest states are too close to rank with confidence.", "The gap depends on the order: in r²SCAN+U+rVV10 and on the same k-points, another state, with a net moment of 7.0 μB per formula unit, has a gap that is 0.09 eV narrower."]}, "run_times": {"this_property": ["Our DFT code, r²SCAN+U+rVV10 single point with density of states (18 atoms, 7×7×7 k-mesh, 16×16×16 k-mesh for the density of states, spin-polarised): 7.0 min on 16 vCPUs (Intel Xeon)."]}}